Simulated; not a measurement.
{"title": "Co-reactant's ligand exchange, on α-cristobalite SiO₂(101) with 4.9 single silanols per nm²: first SiH₂I₂ binds at O–H and loses I as HI; and in this step NH₃ replaces the grafted group's I with NH₂, releasing HI", "sort": "co-reactant's ligand exchange", "process": "Steps of this sort occur in a co-reactant's half-cycle of atomic layer deposition. These molecules and this surface are one of many combinations that were calculated for comparison, and need not be a working process.", "equation": "O–SiH₂I* + NH₃ → O–SiH₂(NH₂)* + HI", "notation": "A star marks what is bound to the surface. The atoms before a grafted atom count the surface's hydrogens that its ligands have taken, and it may be bonded to more.", "surface": "α-cristobalite SiO₂(101) with 4.9 single silanols per nm², carrying the product of O–H* + SiH₂I₂ → O–SiH₂I* + HI. Its Si atom is bonded to one O of the face's own", "molecules": ["SiH₂I₂, diiodosilane", "NH₃, ammonia", "HI, hydrogen iodide"], "series": [{"series": "on several surfaces: first SiH₂I₂ binds at X–H and loses I as HI; and in this step NH₃ replaces the grafted group's I with NH₂, releasing HI", "what_changes": "the surface", "here": "α-cristobalite SiO₂(101) with 4.9 single silanols per nm²"}, {"series": "on α-cristobalite SiO₂(101) with 4.9 single silanols per nm²: first SiH₂L₂ binds at O–H and loses L as HL; and in this step NH₃ replaces the grafted group's L with NH₂, releasing HL", "what_changes": "the ligand L", "here": "I"}, {"series": "on α-cristobalite SiO₂(101) with 4.9 single silanols per nm²: first a precursor of Si binds at O–H and loses I as HI; and in this step NH₃ replaces the grafted group's I with NH₂, releasing HI", "what_changes": "the rest of the precursor", "here": "SiH₂I₂"}, {"series": "on α-cristobalite SiO₂(101) with 4.9 single silanols per nm²: first SiH₂I₂ binds at O–H and loses I as HI; and in this step NH₃ replaces the grafted group's L with NH₂, releasing HL", "what_changes": "which ligand L reacts", "here": "I"}, {"series": "on α-cristobalite SiO₂(101) with 4.9 single silanols per nm²: first SiH₂I₂ binds at O–H and loses I as HI; and in this step HY replaces the grafted group's I with Y, releasing HI", "what_changes": "the molecule HY", "here": "NH₃"}], "method": {"slab": "The slab was cut from the bulk crystal, with two sheets of tetrahedra. Its lowest layers are held at the bulk's places, and their cut bonds are capped with H. Its top was annealed with the learned potential PET-MAD-S 1.6, and r²SCAN+rVV10 then chose among several forms. The cell has r²SCAN+rVV10's own lattice constants. For this record DFT relaxed all but the 40 held atoms of the slab's 115 (Si₃₃H₁₇O₆₄I), in a periodic cell of 12.86 by 12.86 Å at 99° (1.63 nm²) that is 25 Å high.", "dft": "Plane-wave PAW DFT in our DFT code, with a cutoff of 540 eV (around which the plane waves fade out), the Γ point alone, Gaussian smearing of 0.01 eV and a dipole correction. Each gas is one molecule in a box, at the same cutoff. Structures were converged on r²SCAN+rVV10's own forces, to 0.03 eV/Å unless a doubt says otherwise, by our optimiser, in which a learned potential only chooses the next point. Each energy is then a single point with a search for lower electronic states, magnetic ones included. The values in HSE06-D3(BJ), rev-vdW-DF2, RPBE and ωB97M-V are such single points on r²SCAN+rVV10's structures, and not those methods' own minima or saddles. RPBE has no dispersion term, so can put a state that dispersion binds, as it does a large adsorbed molecule, far too high.", "search": "Paths were searched with the potential PET-MAD (PET-MAD-S 1.6, learned from r²SCAN without spin), with D3(BJ) added. From 3 choices of reacting atoms it relaxed 287 poses with the bonds half made, tried to climb from 42 of them to saddles, and drove the bonds from 20 other starts, and found 25 paths, repeats included. The choices were of these sorts: at the grafted Si, with the molecule's hydrogen going straight to the I; at the grafted Si, with the molecule's proton passed on by an OH bonded to one Si. A second learned potential made 164 further searches for saddles and relaxed 200 poses of the adsorbed gas. The path that is given began as the second potential's proposal. 9 of the lowest paths were then tried in DFT. The record gives one that runs downhill from the gas if there is one, and otherwise the lowest, preferring those without side reactions. Each saddle has a negative curvature in DFT, and was followed down on both sides. A lower path, or another reaction altogether, may exist. Any barrier between the gas and the path's start wasn't searched for in DFT.", "clusters": "A value “on a cluster” is the slab's in ωB97M-V, plus the named method's less ωB97M-V's on H10INO2Si2, which is cut from each structure around the reacting atoms, with H on its 4 cut bonds. A gas is its own cluster. Those runs are our DFT code's, all-electron and scalar-relativistic, with the functionals in x2c-TZVPPall with added diffuse functions, and with no counterpoise correction. CCSD(T) is on restricted Hartree–Fock orbitals, with a frozen core and frozen natural orbitals, in x2c-TZVPPall, and MP2 adds the step to x2c-QZVPPall with diffuse functions, without extrapolating. Whatever the cluster leaves out, such as most of a molecule's binding by dispersion, stays the hybrid's.", "zero_point_terms": "They are harmonic, from the vibrations of 12 atoms at and around the reacting bonds, with all the others held. Each is for r²SCAN+rVV10's own states, and needn't suit a method whose value is between others.", "warnings": "The optimiser's points go through the program's interface for dynamics, which can warn of a trajectory's energy whenever the search jumps to an unrelated structure. A real change of electronic state at a given structure shows against its single point, and is then listed as a doubt."}, "known_errors": ["This sort of step missed our check against measurements. Against 4 measured apparent activation energies, of silanes with silica's OH and of water with Al–CH₃, with zero-point terms added, r²SCAN+rVV10 was off by 0.27 eV on average (31% of their mean size), and too low in 2. On the same structures the error was 0.26 eV (30%) in HSE06-D3(BJ), 0.28 eV (33%) in rev-vdW-DF2, 0.48 eV (56%) in RPBE. Of 5 differences over 0.3 eV between those cases, r²SCAN+rVV10 had the right sign in 3, and was off by 0.45 eV (55%) on average. One reference was measured in supercritical CO₂, and one is our slope through two measured rates. No barrier of a metal precursor, or on a nitride, was checked. As a rough test of energies, one molecule's ligand exchanges in r²SCAN+rVV10 released this share of a whole cycle's measured heat, which includes the film's condensation: 72% for Al₂O₃.", "In 97 random steps of this kind, searched with one potential, a second search with twice the tries found a path more than 0.1 eV lower, or one with no barrier, in 16, where barriers averaged 0.9 eV. Three slower ones hadn't ended, and neither search can find a mechanism that wasn't among its routes.", "On our structures, mostly of non-metals, VASP's single points repeated 133 of r²SCAN+rVV10's barriers to 0.008 eV on average (1% of their mean size), and 159 reaction energies to 0.012 eV (1%). A finer k-mesh moved such values by under 0.01 eV on average (under 1%), and by 0.17 eV at most.", "Energies are electronic ones, extrapolated to no smearing, with no zero-point, thermal or entropy terms and no spin–orbit coupling. They hold for this slab and coverage, and the slab's size wasn't varied for this case."], "doubts": ["Some of these results are doubtful; see the notes after them."], "reacting_bonds": {"site_and_mechanism": "at the grafted Si, with the molecule's proton passed on by an OH bonded to one Si", "bonds_to_form": ["Si112–N116", "H117–O98", "H102–I115"], "bonds_to_break": ["N116–H117", "O98–H102", "Si112–I115"]}, "outcome": "One saddle was found on the path. The path's largest rise is from the adsorbed complex to the products apart.", "values": [{"quantity": "barrier, for a part of the step", "definition": "The energy of the saddle less that of the adsorbed complex. The path itself starts 0.65 eV above the latter, and no barrier between those two was calculated.", "eV": null, "withheld_because": ["The adsorbed complex is a back-side adduct, and the saddle that of a front-side attack, so no path joins them."]}, {"quantity": "saddle's energy from the gas, for a part of the step", "definition": "The energy of the saddle less that of the reactants apart. It's negative where the saddle lies below the gas's level.", "eV": {"r²SCAN+rVV10": -0.12, "CCSD(T) on a cluster": 0.02, "HSE06-D3(BJ)": -0.11, "rev-vdW-DF2": -0.08, "RPBE": 0.39, "ωB97M-V": -0.05}, "agreement": "The slab's 4 methods with dispersion agree on the sign, and span 0.07 eV, or 58% of r²SCAN+rVV10's value. RPBE, without dispersion, has the opposite sign to r²SCAN+rVV10.", "zero_point_term_to_add_eV": {"r²SCAN+rVV10": 0.17}}, {"quantity": "reverse barrier, for a part of the step", "definition": "The energy of the saddle less that of intermediate 1.", "eV": {"r²SCAN+rVV10": 0.54, "CCSD(T) on a cluster": 0.53, "HSE06-D3(BJ)": 0.54, "rev-vdW-DF2": 0.53, "RPBE": 0.63, "ωB97M-V": 0.51}, "agreement": "The slab's 4 methods with dispersion span 0.03 eV, or 6% of r²SCAN+rVV10's value.", "zero_point_term_to_add_eV": {"r²SCAN+rVV10": 0.03}}, {"quantity": "largest rise", "definition": "Each method's own largest rise from one state to a later one, between the reactants and the products, among the states that it calculated. In r²SCAN+rVV10 it's from the adsorbed complex to the products apart. In CCSD(T) on a cluster and RPBE it would be the barrier, and is left out.", "eV": {"r²SCAN+rVV10": 1.0, "CCSD(T) on a cluster": null, "HSE06-D3(BJ)": 1.12, "rev-vdW-DF2": 0.84, "RPBE": null, "ωB97M-V": 0.95}, "agreement": "The slab's 4 methods with dispersion span 0.28 eV, or 28% of r²SCAN+rVV10's value.", "zero_point_term_to_add_eV": {"r²SCAN+rVV10": -0.24}}, {"quantity": "adsorption energy", "definition": "The energy of the adsorbed complex less that of the reactants apart. It's negative where the gas binds. In that state Si112–N116 formed already, though none of the step's bonds has parted. Only places near the reacting sites were searched.", "eV": {"r²SCAN+rVV10": -0.97, "CCSD(T) on a cluster": -0.86, "HSE06-D3(BJ)": -0.98, "rev-vdW-DF2": -0.84, "RPBE": -0.37, "ωB97M-V": -0.92}, "agreement": "The slab's 4 methods with dispersion agree on the sign, and span 0.14 eV, or 14% of r²SCAN+rVV10's value. RPBE, without dispersion, has the same sign as r²SCAN+rVV10.", "zero_point_term_to_add_eV": {"r²SCAN+rVV10": 0.18}}, {"quantity": "reaction energy", "definition": "The energy of the products apart less that of the reactants apart. It's negative where the step releases energy. The surface after was relaxed from this path's end, and may not be in its lowest form.", "eV": {"r²SCAN+rVV10": 0.03, "CCSD(T) on a cluster": 0.01, "HSE06-D3(BJ)": 0.13, "rev-vdW-DF2": 0.0, "RPBE": 0.12, "ωB97M-V": 0.04}, "agreement": "The slab's 4 methods with dispersion span 0.13 eV.", "zero_point_term_to_add_eV": {"r²SCAN+rVV10": -0.06}}, {"quantity": "reaction energy before anything leaves", "definition": "The energy of the path's end less that of the reactants apart.", "eV": {"r²SCAN+rVV10": -0.35, "CCSD(T) on a cluster": -0.23, "HSE06-D3(BJ)": -0.31, "rev-vdW-DF2": -0.34, "RPBE": 0.12, "ωB97M-V": -0.21}, "agreement": "The slab's 4 methods with dispersion agree on the sign, and span 0.14 eV, or 40% of r²SCAN+rVV10's value. RPBE, without dispersion, has the opposite sign to r²SCAN+rVV10.", "zero_point_term_to_add_eV": {"r²SCAN+rVV10": -0.03}}, {"quantity": "desorption energy of what leaves", "definition": "The energy of the products apart less that of the path's end. It includes the surface's relaxation afterwards, and no barrier to it was searched for.", "eV": {"r²SCAN+rVV10": 0.38, "CCSD(T) on a cluster": 0.24, "HSE06-D3(BJ)": 0.45, "rev-vdW-DF2": 0.34, "RPBE": 0.0, "ωB97M-V": 0.25}, "agreement": "The slab's 4 methods with dispersion agree on the sign, and span 0.20 eV, or 53% of r²SCAN+rVV10's value.", "zero_point_term_to_add_eV": {"r²SCAN+rVV10": -0.03}}], "notes": ["Where two minima follow each other on the path, the saddle between them wasn't located. They can differ in conformation or in bonding.", "A separate search over sites and conformers found no product of this equation alone that lies more than 0.05 eV below this path's.", "No rate is given, since the barrier or the vibrations that were calculated don't support one."], "states": {"about": "All of these are r²SCAN+rVV10's, unless a key names another method. An atom's number is its place in the cell, and a bonded neighbour is any atom within about 1.3 times the sum of the covalent radii, which at a saddle can be a mere contact. Energies count from the surface before the step, with any arriving gas far away. An imaginary wavenumber is from DFT's curvature along a direction that the optimiser's model gave, so its size is a lower limit. Stiff vibrations are the harmonic ones above 1300 cm⁻¹, of the atoms around the reacting bonds alone. A slab's gap and edges are those of the whole thin slab at its k-points, surface states and underside included, so they aren't the material's own. Where a molecule has no bound empty level, its LUMO is a state of its box. The dipole is the whole cell's, and is positive where its positive end is on top.", "in_order": [{"state": "the surface before the step", "is": "a minimum", "lengths_Å": {"H102–I115": 3.55, "O98–H102": 0.96, "Si112–I115": 2.47}, "stiff_vibrations_per_cm": [2265, 2279, 3869], "bonded_neighbours_Å": {"O98": "H102 0.96, Si74 1.63", "H102": "O98 0.96", "Si112": "H113 1.47, H114 1.47, O105 1.61, I115 2.47", "I115": "Si112 2.47"}, "bader_charges_e": {"O98": -1.45, "H102": 0.61, "Si112": 2.86, "I115": -0.63}, "gap_eV": {"r²SCAN+rVV10": 5.67, "HSE06-D3(BJ)": 6.3}, "band_edges_from_the_vacuum_eV": {"r²SCAN+rVV10": {"highest_filled": -7.12, "lowest_empty": -1.45}, "HSE06-D3(BJ)": {"highest_filled": -7.58, "lowest_empty": -1.28}}, "dipole_e_Å": 0.02}, {"state": "the arriving gas", "is": "a molecule of NH₃", "lengths_Å": {"N116–H117": 1.01}, "stiff_vibrations_per_cm": [1670, 1671, 3475, 3592, 3594], "bonded_neighbours_Å": {"N116": "H119 1.01, H117 1.01, H118 1.01", "H117": "N116 1.01"}, "bader_charges_e": {"N116": -1.05, "H117": 0.35}, "homo_lumo_gap_eV": {"r²SCAN+rVV10": 6.23, "HSE06-D3(BJ)": 6.76}}, {"state": "the adsorbed complex", "is": "a minimum off the path, the lowest that was found with the gas whole, which may lie at another site", "energy_eV": -0.97, "lengths_Å": {"N116–H117": 1.02, "N116–Si112": 1.98, "H117–Si112": 2.45}, "bonded_neighbours_Å": {"Si112": "H114 1.47, H113 1.47, O105 1.63, N116 1.98, I115 2.83", "N116": "H119 1.02, H117 1.02, H118 1.03, Si112 1.98", "H117": "N116 1.02"}, "bader_charges_e": {"Si112": 2.92, "N116": -1.28, "H117": 0.45, "sum over the atoms from the gas": 0.05}, "gap_eV": {"r²SCAN+rVV10": 4.45, "HSE06-D3(BJ)": 5.02}, "dipole_e_Å": 0.05}, {"state": "the path's start", "is": "a minimum", "energy_eV": -0.32, "lengths_Å": {"Si112–N116": 2.13, "H117–O98": 2.28, "H102–I115": 2.63, "N116–H117": 1.02, "O98–H102": 0.97, "Si112–I115": 2.56}}, {"state": "the saddle", "is": "a saddle", "energy_eV": -0.12, "lengths_Å": {"Si112–N116": 1.97, "H117–O98": 1.94, "H102–I115": 3.78, "N116–H117": 1.03, "O98–H102": 0.97, "Si112–I115": 2.83}, "angles_deg": {"H117–N116–Si112": 105, "I115–Si112–N116": 79, "N116–H117–O98": 148, "H102–O98–H117": 101, "O98–H102–I115": 105, "Si112–I115–H102": 66}, "imaginary_wavenumber_per_cm": 69, "stiff_vibrations_per_cm": [1602, 1667, 2221, 2268, 3322, 3452, 3520, 3701], "bonded_neighbours_Å": {"O98": "H102 0.97, Si74 1.65", "H102": "O98 0.97", "Si112": "H114 1.47, H113 1.48, O105 1.64, N116 1.97, I115 2.83", "I115": "Si112 2.83", "N116": "H119 1.02, H118 1.02, H117 1.03, Si112 1.97", "H117": "N116 1.03"}, "bader_charges_e": {"O98": -1.45, "H102": 0.62, "Si112": 2.91, "I115": -0.61, "N116": -1.29, "H117": 0.47}, "gap_eV": {"r²SCAN+rVV10": 4.69, "HSE06-D3(BJ)": 5.27}, "dipole_e_Å": 0.2}, {"state": "intermediate 1", "is": "a minimum", "energy_eV": -0.66, "lengths_Å": {"Si112–N116": 1.83, "H117–O98": 1.88, "H102–I115": 4.08, "N116–H117": 1.03, "O98–H102": 0.97, "Si112–I115": 3.91}, "bonded_neighbours_Å": {"O98": "H102 0.97, Si74 1.64", "H102": "O98 0.97", "Si112": "H114 1.47, H113 1.47, O105 1.60, N116 1.83", "I115": "none", "N116": "H118 1.02, H117 1.03, H119 1.08, Si112 1.83", "H117": "N116 1.03"}, "bader_charges_e": {"O98": -1.45, "H102": 0.63, "Si112": 3.05, "I115": -0.7, "N116": -1.44, "H117": 0.5}, "gap_eV": {"r²SCAN+rVV10": 3.98, "HSE06-D3(BJ)": 4.57}, "dipole_e_Å": -0.14}, {"state": "the path's end", "is": "a minimum", "energy_eV": -0.35, "lengths_Å": {"Si112–N116": 1.75, "H117–O98": 1.02, "H102–I115": 1.69, "N116–H117": 1.66, "O98–H102": 1.61, "Si112–I115": 5.71}, "stiff_vibrations_per_cm": [1310, 1558, 1575, 2240, 2246, 2658, 3471, 3566], "bonded_neighbours_Å": {"O98": "H117 1.02, Si74 1.63", "H102": "I115 1.69", "Si112": "H113 1.48, H114 1.48, O105 1.62, N116 1.75", "I115": "H102 1.69", "N116": "H119 1.01, H118 1.02, Si112 1.75", "H117": "O98 1.02"}, "bader_charges_e": {"O98": -1.47, "H102": 0.17, "Si112": 3.07, "I115": -0.2, "N116": -1.55, "H117": 0.64}, "gap_eV": {"r²SCAN+rVV10": 5.31, "HSE06-D3(BJ)": 5.95}, "dipole_e_Å": 0.12}, {"state": "the surface after the step", "is": "a minimum", "lengths_Å": {"Si112–N116": 1.74, "H117–O98": 1.0, "N116–H117": 1.77}, "stiff_vibrations_per_cm": [1576, 2229, 2240, 3073, 3490, 3585], "bonded_neighbours_Å": {"O98": "H117 1.00, Si74 1.62", "Si112": "H114 1.48, H113 1.48, O105 1.62, N116 1.74", "N116": "H119 1.01, H118 1.02, Si112 1.74", "H117": "O98 1.00"}, "bader_charges_e": {"O98": -1.51, "Si112": 3.07, "N116": -1.55, "H117": 0.63}, "gap_eV": {"r²SCAN+rVV10": 6.14, "HSE06-D3(BJ)": 7.03}, "band_edges_from_the_vacuum_eV": {"r²SCAN+rVV10": {"highest_filled": -7.37, "lowest_empty": -1.23}, "HSE06-D3(BJ)": {"highest_filled": -8.08, "lowest_empty": -1.05}}, "dipole_e_Å": 0.23}, {"state": "the leaving gas", "is": "a molecule of HI", "lengths_Å": {"H102–I115": 1.61}, "stiff_vibrations_per_cm": [2320], "bonded_neighbours_Å": {"H102": "I115 1.61", "I115": "H102 1.61"}, "bader_charges_e": {"H102": -0.06, "I115": 0.06}, "homo_lumo_gap_eV": {"r²SCAN+rVV10": 5.62, "HSE06-D3(BJ)": 6.2}}]}, "structures": {"about": "Positions in Å of the reacting groups and the atoms that hold them, with the vacuum along +z. The slab is periodic in its plane, so two bonded atoms may be printed a cell apart. The minima and saddles are r²SCAN+rVV10's.", "the path's start": "Si74 1.11 10.54 12.39; O98 0.86 10.94 13.94; H102 1.33 11.67 14.37; O105 5.18 11.80 14.33; Si112 4.14 10.71 15.06; H113 3.50 10.25 13.81; H114 5.10 10.02 15.94; I115 2.82 12.46 16.38; N116 2.74 9.28 15.81; H117 1.83 9.47 15.40; H118 3.07 8.38 15.46; H119 2.64 9.22 16.82", "the saddle": "Si74 1.15 10.64 12.34; O98 1.21 11.35 13.83; H102 1.02 12.30 13.85; O105 4.92 11.64 14.25; Si112 4.06 11.04 15.52; H113 3.66 9.76 14.89; H114 4.93 10.82 16.68; I115 3.59 13.75 16.21; N116 2.31 10.89 16.43; H117 1.61 11.00 15.69; H118 2.22 9.95 16.81; H119 2.15 11.59 17.15", "the path's end": "Si74 1.21 10.59 12.37; O98 1.39 11.18 13.89; H102 0.18 11.57 14.87; O105 4.92 11.64 14.23; Si112 4.62 10.89 15.63; H113 5.80 10.09 16.00; H114 4.29 11.88 16.68; I115 -0.97 11.96 16.04; N116 3.18 9.92 15.43; H117 2.07 10.70 14.48; H118 3.37 9.04 14.97; H119 2.67 9.73 16.29"}, "notes_on_the_results": {"doubts": ["O98–H102 and N116–H117 parted between intermediate 1 and the path's end, where no saddle was located, so the saddles given are those of other parts of the step.", "The path's start lies 0.65 eV above the adsorbed complex. No path up to it was converged, so a higher saddle may lie there. Or a much easier way may start from that complex.", "Another proposed path, which might be lower, came to nothing in DFT. The path has a hump, at which no saddle was found."]}, "run_times": ["search for the lowest product with the learned potential PET-MAD and D3(BJ), 2 runs (117 to 119 atoms): 386 to 771 s each on 16 vCPUs (AMD EPYC, Intel Xeon).", "first guesses at the step's saddles with the learned potential PET-MAD and D3(BJ), 2 runs (117 to 119 atoms): 345 to 348 s each on 16 vCPUs (AMD EPYC).", "relaxations with a learned potential, and not DFT, 3 runs (115 to 119 atoms): 31 to 45 s each on one shared H100.", "checks of the proposed structures with the learned potential PET-MAD and D3(BJ), 3 runs (117 to 119 atoms): 32 to 232 s each on 8 vCPUs (AMD EPYC, Intel Xeon).", "r²SCAN+rVV10 relaxation in our DFT code, with the learned potential PET-MAD choosing the steps, 18 runs (112 to 119 atoms): 25 to 314 s each on 16 vCPUs (AMD EPYC, Intel Xeon).", "r²SCAN+rVV10 single point in our DFT code, with a search for lower electronic states, 22 runs (112 to 119 atoms): 40 to 272 s each on 16 vCPUs (AMD EPYC, Intel Xeon).", "r²SCAN+rVV10 relaxation of a molecule in our DFT code, with the learned potential PET-MAD choosing the steps, 3 runs (2 to 5 atoms): 14 to 19 s each on 8 vCPUs (AMD EPYC, Intel Xeon).", "r²SCAN+rVV10 single point of a molecule in our DFT code, with a search for lower electronic states, 3 runs (2 to 5 atoms): 17 to 33 s each on 8 vCPUs (AMD EPYC, Intel Xeon).", "search for the step's paths with the learned potential PET-MAD and D3(BJ) (119 atoms): 6,865 s on 16 vCPUs (Intel Xeon).", "searches for saddles and their ends with a learned potential, and not DFT, 3 runs (119 atoms): 32 to 453 s each on one shared H100.", "turning groups about their bonds, with no energies: 2 s on 4 vCPUs (AMD EPYC).", "r²SCAN+rVV10 search for saddles and their ends in our DFT code, with the learned potential PET-MAD choosing the steps, 2 runs (119 atoms): 530 to 11,546 s each on 16 vCPUs (AMD EPYC 9755, Intel Xeon).", "rev-vdW-DF2 single point of a molecule in our DFT code, with a search for lower electronic states, 2 runs (2 to 4 atoms): 10 s each on 8 vCPUs (AMD EPYC).", "RPBE single point of a molecule in our DFT code, with a search for lower electronic states, 2 runs (2 to 4 atoms): 6 to 9 s each on 8 vCPUs (AMD EPYC, Intel Xeon).", "HSE06-D3(BJ) single point of a molecule in our DFT code, with a search for lower electronic states, 2 runs (2 to 4 atoms): 11 to 17 s each on 8 vCPUs (AMD EPYC, Intel Xeon).", "ωB97M-V single point of a molecule in our DFT code, with a search for lower electronic states, 2 runs (2 to 4 atoms): 31 to 38 s each on 8 vCPUs (AMD EPYC).", "rev-vdW-DF2 single point in our DFT code, with a search for lower electronic states, 2 runs (115 to 119 atoms): 41 to 45 s each on 16 vCPUs (AMD EPYC).", "RPBE single point in our DFT code, with a search for lower electronic states, 2 runs (115 to 119 atoms): 34 to 54 s each on 16 vCPUs (AMD EPYC, Intel Xeon).", "HSE06-D3(BJ) single point in our DFT code, with a search for lower electronic states (115 atoms): 13 s on one H200.", "ωB97M-V single point in our DFT code, with a search for lower electronic states (115 atoms): 24 s on one H200.", "rev-vdW-DF2 single points on 4 structures in our DFT code, with a search for lower electronic states (119 atoms): 142 s on 16 vCPUs (AMD EPYC).", "RPBE single points on 4 structures in our DFT code, with a search for lower electronic states (119 atoms): 96 s on 16 vCPUs (AMD EPYC).", "HSE06-D3(BJ) single points on 4 structures in our DFT code, with a search for lower electronic states (119 atoms): 617 s on 16 vCPUs (AMD EPYC).", "ωB97M-V single points on 4 structures in our DFT code, with a search for lower electronic states (119 atoms): 1,676 s on 16 vCPUs (AMD EPYC).", "r²SCAN+rVV10 force constants by finite differences in our DFT code, 6 runs (115 to 119 atoms): 421 to 622 s each on 16 vCPUs (AMD EPYC).", "r²SCAN+rVV10 force constants by finite differences in our DFT code, 2 runs (2 to 4 atoms): 24 to 44 s each on 8 vCPUs (AMD EPYC).", "HSE06-D3(BJ) single point in our DFT code, with a search for lower electronic states (119 atoms): 14 s on one H100.", "ωB97M-V single point in our DFT code, with a search for lower electronic states (119 atoms): 26 s on one H100.", "single points of a molecule or a capped cluster in HSE06-D3(BJ), ωB97M-V, r²SCAN+rVV10, in a triple-zeta basis, in our DFT code, 8 runs (2 to 16 atoms): 3 to 25 s each on 8 vCPUs (AMD EPYC, Intel Xeon).", "CCSD(T) of a molecule or a capped cluster in a triple-zeta basis, with MP2 in a quadruple-zeta one, in our DFT code, 5 runs (12 to 16 atoms): 38 to 124 s each on 16 vCPUs (AMD EPYC).", "CCSD(T) of a molecule or a capped cluster in a triple-zeta basis, with MP2 in a quadruple-zeta one, in our DFT code, 3 runs (2 to 14 atoms): 4 to 57 s each on 8 vCPUs (AMD EPYC)."]}